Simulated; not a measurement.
{"formula": "ZrFe4In", "space_group": "F-43m", "property": "magnetic moments under pressure", "method": {"name": "r²SCAN, from cells of slightly less and more volume with the shape and atoms relaxed, at 0 K", "program": "dft", "known_error": "In our tests of r²SCAN on three strongly magnetic metals, the net moment's fall with pressure was within 12% of the measured one in two of them, but three times too small in YFe₂, and in 29 crystals whose d ln m/d ln V was 1 or more, another meta-GGA found no magnetic order in half, and typically differed by a factor of two in the rest."}, "notes": ["The remaining notes are on the crystal's structure and ground state.", "r²SCAN puts the magnetic metals Cr, Fe and Co too low in energy beside many of their compounds, so one that has been made can seem unstable, most of all where that element is among its competing phases.", "r²SCAN can give a metal moments that are too large, or that the real one lacks, and can choose the wrong order."], "caution": "Some of these results are doubtful; see the notes after them.", "structure": {"cell": {"a": 7.077}, "sites": [["Zr", "4a", 0, 0, 0], ["Fe", "16e", 0.6264, 0.6264, 0.6264], ["In", "4c", 0.25, 0.25, 0.25]], "relaxed_in": "r²SCAN", "starting_structure": "a calculated one from the Alexandria database"}, "values": {"log_moment_slope_with_log_volume": 1.11, "hydrostatic_bulk_modulus_GPa": 115}, "ground_state": {"method": "r²SCAN", "program": "dft", "energy_above_hull_meV_per_atom": 43, "magnetic_order": "ferrimagnetic"}, "notes_on_the_results": {"notes": ["With 2% less and more volume (steps of 0.02 in ln V), and the shape and atoms relaxed, in the same magnetic order, the pressure changes by +2.40 and −2.21 GPa, which is a bulk modulus of 115 GPa.", "The integral of the spin density's size, which is 2.05 μB per atom, changes by −2.26% when squeezed and by +2.18% when stretched, so d ln m/d ln V is 1.11. The net moment changes by −0.219 and +0.206 μB per formula unit.", "Its elastic constants give a hydrostatic bulk modulus of 125 GPa instead, so the modulus and any slopes are rough."]}, "run_times": {"this_property": ["r²SCAN relaxation in a fixed cell, 3 runs (6 atoms, 1,024 k-points, spin-polarised, 3 steps): 10 to 12 s each on 16 vCPUs (AMD EPYC), summing to 33 s."]}}